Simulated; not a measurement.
{"formula": "CsZnPO4", "space_group": "Pna2_1", "property": "band gap under pressure", "method": {"name": "r²SCAN, from cells of slightly less and more volume with the shape and atoms relaxed, at 0 K", "program": "dft", "known_error": "In our tests of r²SCAN on nine mostly stiff crystals without moments, the gap's dE/d ln V was on average 1.0 eV from the measured one and its dE/dP 7 meV per GPa, though a soft crystal's error per GPa can be many times that."}, "notes": ["The remaining notes are on the crystal's structure and ground state.", "The gap in r²SCAN is typically 20 to 30% too narrow, by our tests."], "caution": "Some of these results are doubtful; see the notes after them.", "values": {"gap_slope_with_pressure_meV_per_GPa": 77.6, "gap_slope_with_log_volume_eV": -3.6, "least_direct_gap_slope_with_log_volume_eV": -3.6, "hydrostatic_bulk_modulus_GPa": 46.4}, "structure": {"cell": {"a": 9.387, "b": 9.269, "c": 5.406}, "sites": [["Cs", "4a", 0.0033, 0.2061, 0], ["Zn", "4a", 0.174, 0.5852, 0.0056], ["P", "4a", 0.1923, 0.4134, 0.5068], ["O", "4a", 0.0306, 0.3928, 0.5098], ["O", "4a", 0.2361, 0.7757, 0.105], ["O", "4a", 0.2362, 0.5411, 0.6743], ["O", "4a", 0.2449, 0.4447, 0.2411]], "relaxed_in": "r²SCAN", "starting_structure": "a calculated one from the Materials Project"}, "ground_state": {"method": "r²SCAN", "program": "dft", "energy_above_hull_meV_per_atom": 0, "band_gap_eV": 4.77, "magnetic_order": "none"}, "notes_on_the_results": {"notes": ["With 2% less and more volume (steps of 0.02 in ln V), and the shape and atoms relaxed, the pressure changes by +0.97 and −0.88 GPa, which is a bulk modulus of 46.4 GPa. Each 1% of volume changes a by 0.41%, b by 0.37% and c by 0.22%.", "The r²SCAN gap changes by +72 meV when squeezed and by −72 meV when stretched, so dE/d ln V is −3.60 eV and dE/dP is 77.6 meV per GPa.", "The gap stays direct, so the least direct gap has nearly the same slope.", "Its elastic constants didn't settle whether the structure is mechanically stable, and these results are for it with its symmetry kept."]}, "run_times": {"this_property": ["r²SCAN relaxation in a fixed cell, 6 runs (28 atoms, 90 k-points): from 24 s (4 steps) to 54 s (5 steps) on 16 vCPUs, summing to 4.0 min.", "r²SCAN single point with band energies, 3 runs (28 atoms, 24 k-points): from 21 s (bands at 52 k-points) to 26 s (bands at 64 k-points) on 16 vCPUs (AMD EPYC), summing to 71 s.", "Together these used 83 vCPU-minutes."]}}